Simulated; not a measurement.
{"formula": "MnP2", "space_group": "Pnnm", "property": "electric field gradients and quadrupole couplings", "method": {"name": "r²SCAN", "program": "dft", "known_error": "In our tests on 74 crystals, none a known magnet or with a U, 83 quadrupole couplings lay typically 10% from the measured ones, but small ones can be far off, and in four salts with nearly degenerate d orbitals Fe's Mössbauer splittings were mostly 1.6 to 3 times too large."}, "notes": ["The gradients are for atoms at rest. Vzz is the tensor's principal value of largest size. A coupling is the size of eQVzz/h, for the isotope's tabulated quadrupole moment Q (Stone, IAEA, INDC(NDS)-0833, 2021).", "The gradients are those of the magnetic state, whose order, uneven filling of the orbitals or slight distortion can give a site a gradient or an asymmetry that the structure's symmetry forbids. Where it makes a site's atoms differ, the largest is given. An NQR line leaves out the hyperfine field of that order, which would split it.", "The remaining notes are on the crystal's structure and ground state.", "r²SCAN can give a metal moments that are too large, or that the real one lacks, and can choose the wrong order."], "caution": "Some of these results are doubtful; see the notes after them.", "structure": {"cell": {"a": 5.079, "b": 5.846, "c": 2.743}, "sites": [["Mn", "2a", 0, 0, 0], ["P", "4g", 0.167, 0.3747, 0]], "relaxed_in": "r²SCAN", "starting_structure": "a calculated one from the Materials Project"}, "values": {"sites": {"Mn": {"Vzz_1e21_V_per_m2": 8.75, "asymmetry": 0.78, "Vzz_axis": "at 60° to its shortest bond (to P)", "isotope": "55Mn", "quadrupole_coupling_size_MHz": 69.8, "highest_NQR_line_MHz": 19.2}, "P": {"Vzz_1e21_V_per_m2": -7.79, "asymmetry": 0.41}}}, "ground_state": {"method": "r²SCAN", "program": "dft", "energy_above_hull_meV_per_atom": 46, "magnetic_order": "antiferromagnetic"}, "notes_on_the_results": {"notes": ["By Löwdin's projections, Mn's d orbitals hold 5.94 electrons, and dxy + dx²−y² − (dxz + dyz)/2 − dz² is +0.37, with z along the axis of Vzz. These counts move charge from anions to cations, so they compare only between sites with like neighbours, and to about 0.03 electron. A positive imbalance makes Vzz more positive, but uneven p orbitals, which aren't counted, often outweigh it.", "At P, a coarser mesh of k-points may change the gradient by up to a quarter, or by 0.04 × 10²¹ V/m² where it is small.", "The remaining notes are on the crystal's structure and ground state.", "Learned potentials relaxed some other structures of this formula and put them higher, and DFT didn't calculate them, so one may still be lower.", "In its magnetic order, a distortion strains the crystal by up to 0.4% and shifts atoms by up to 0.01 Å, which is averaged out in the structure that is given."]}, "run_times": {"this_property": ["r²SCAN single point with electric field gradients, 2 runs (12 atoms, spin-polarised): 28 s (576 k-points) and 78 s (1,120 k-points) on 16 vCPUs (AMD EPYC).", "r²SCAN single point (12 atoms, 576 k-points, spin-polarised): 52 s on 16 vCPUs (AMD EPYC).", "Together these used 42 vCPU-minutes."]}}